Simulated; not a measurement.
{"formula": "Sc2Ir2Zn", "space_group": "Immm", "property": "relaxed structure and formation energy", "method": {"name": "r²SCAN", "program": "our DFT code", "known_error": "On alloys and other crystals with few anions or none in our tests, it missed measured formation enthalpies by 0.05 eV per atom and volumes by 1.5% on average. Its competing phases and elements may have used any of our builds. Put on one zero, their energies agreed within 0.13 meV per atom in nine of ten, but about one magnetic run in fifty ended in another state."}, "notes": ["A learned potential took the relaxation's first steps, and DFT finished it. No distortion of lower symmetry was looked for, except any that an order of spins or orbitals brings, so the crystal may be unstable against one.", "The values with spin–orbit coupling rest on a further run, with no atom moved. All the others leave it out. In our tests on six compounds, our DFT code and VASP differed by 0.01 eV per atom on average in the coupling's effect on the formation energy.", "The hull is built from a list of measured and predicted phases of these elements, in the same method. Most of those were relaxed by a learned potential and then loosely by DFT, which in a few left the potential's cell as it was.", "In our tests the cohesive energies of 22 transition metals missed by 0.4 eV per atom on average, and a compound carries its elements' errors in proportion.", "The states at the Fermi level are averaged over about 0.1 eV.", "The formation energy is relative to hcp Sc (ferromagnetic in r²SCAN, unlike the real metal; the moments lower that metal by about 40 meV per Sc atom), fcc Ir and hcp Zn.", "Our list of phases has no other structure of this formula, so none was compared."], "values": {"formation_energy_eV_per_atom": -0.858, "energy_above_hull_meV_per_atom": 82, "cohesive_energy_eV_per_atom": 5.61, "band_gap_eV": 0.0, "states_at_fermi_level_per_eV_per_atom": 0.51, "unenhanced_sommerfeld_coefficient_mJ_per_K2_per_mol_of_atoms": 1.21, "density_g_per_cm3": 10.24, "volume_Å3_per_atom": 17.5, "magnetic_order": "none", "formation_energy_with_spin_orbit_eV_per_atom": -0.847, "band_gap_with_spin_orbit_eV": 0.0, "states_at_fermi_level_with_spin_orbit_per_eV_per_atom": 0.54, "dimensions_of_bonding": 3, "is_polar": false, "nearest_neighbours_Å": {"Ir–Zn": 2.54, "Sc–Ir": 2.73}, "neighbours": {"Sc": "6 Ir (2 at 2.73 and 4 at 2.87 Å), 4 Zn (2 at 3.04 and 2 at 3.23 Å) and 5 Sc (1 at 3.10 and 4 at 3.56 Å)", "Ir": "2 Zn at 2.54 Å, 2 Ir at 2.61 and 3.06 Å and 6 Sc (2 at 2.73 and 4 at 2.87 Å)", "Zn": "4 Ir at 2.54 Å and 8 Sc (4 at 3.04 and 4 at 3.23 Å)"}, "lowest_mixture_of_other_formulas": [{"formula": "ScIr", "space_group": "Pm-3m", "share_of_atoms": 0.7, "formation_energy_eV_per_atom": -1.122, "structure_is_from": "the Materials Project"}, {"formula": "ScIrZn4", "space_group": "F-43m", "share_of_atoms": 0.3, "formation_energy_eV_per_atom": -0.517, "structure_is_from": "Alexandria"}], "energy_above_that_mixture_meV_per_atom": 82}, "structure": {"cell": {"a": 4.06, "b": 5.662, "c": 7.614}, "sites": [["Sc", "4i", 0, 0, 0.2967], ["Ir", "4g", 0, 0.2699, 0], ["Zn", "2b", 0, 0.5, 0.5]], "relaxed_in": "r²SCAN", "before_relaxation": {"source": "a calculated one from the Alexandria database", "space_group": "Immm", "cell": {"a": 4.107, "b": 5.696, "c": 7.633}, "sites": [["Sc", "4i", 0, 0, 0.2963], ["Ir", "4g", 0, 0.2707, 0], ["Zn", "2b", 0, 0.5, 0.5]]}}, "notes_on_the_results": {"notes": ["No lower state came from starting with parallel spins."]}, "run_times": {"relaxation_and_ground_state": ["The learned potential PET-MAD, first guess at the structure, which DFT may not use (5 atoms): 12 s on 4 vCPUs (AMD EPYC).", "Our DFT code, r²SCAN single point, 5 runs (5 atoms): from 9 s (96 k-points, spin-polarised) to 19 s (1,152 k-points) on 4 vCPUs (Intel Xeon), summing to 73 s.", "Our DFT code, r²SCAN relaxation (5 atoms, 576 k-points, 6 steps): 22 s on 4 vCPUs (Intel Xeon).", "Our DFT code, r²SCAN single point with band energies (5 atoms, 576 k-points, bands at 356 k-points): 30 s on 4 vCPUs (Intel Xeon).", "Our DFT code, r²SCAN single point with density of states (5 atoms, 7×7×7 k-mesh, 14×14×14 k-mesh for the density of states): 16 s on 4 vCPUs (Intel Xeon).", "Our DFT code, r²SCAN+SOC single point with density of states (5 atoms, 7×7×7 k-mesh, 14×14×14 k-mesh for the density of states): 44 s on 16 vCPUs (Intel Xeon).", "Together these used 22 vCPU-minutes."]}}